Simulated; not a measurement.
{"film": "amorphous In–Ga oxide (In:Ga = 3:1)", "defect": "none", "method": "Plane-wave PAW DFT in VASP 6.6.1, with the potentials In_d, Ga_d_GW, Zn, O and H, at 450 eV, in a periodic amorphous cell of about 72 metal atoms, made self-consistent at the one k-point (¼, ¼, ¼). Each run begins with a rough one in PBEsol, which in a charged cell gives a BRMIX warning, as it starts from neutral atoms. Every run is a single point at a structure that r²SCAN relaxed in our DFT code, in a cell that a learned potential had quenched. r²SCAN and LAK are meta-GGAs, and HSE06 is a screened hybrid. A shift is a core electron's binding energy, as XPS sees it, less its element's mean in the perfect cell. An initial-state shift has no hole, and is that of the depth of r²SCAN's 1s level, for the metals too. A shift with the hole comes from the cost in total energy of taking an electron from one atom's O 1s, In 3d, Ga 2p or Zn 2p shell and out of the cell, while the valence electrons relax, without spin, and the atoms and the other core electrons are held. That cost less the 1s level's depth is set against its mean over eight O, or two atoms of that metal, drawn at random from the perfect cell, and the difference is added to the initial-state shift. So a cell's drawn atoms of one element have the same mean shift in every method, and the methods' agreement on the metals is partly by construction. The crystals were relaxed in r²SCAN in VASP, and then run likewise. In, Ga and Zn count as bonded to O within 2.65, 2.35 and 2.5 Å, and to H within 2.45, 2.2 and 2.25, and H to O within 1.3.", "film's_making": "The film is modelled by 8 cubic, periodic and stoichiometric cells of 180 atoms, with no surface and no hydrogen of their own. A learned potential cooled each from a melt, at 10 K/ps from 1,900 to 700 K, at no pressure. r²SCAN relaxed the cells to zero pressure, though a cube keeps a shear stress of about 1 GPa, and aged them: it put a vacancy (neutral, and +2) or a proton at each O, or a hydride beside each metal atom, relaxed, undid that and relaxed again, and kept any form that was over 0.04 eV lower with no O–O or metal–metal bond. A wider search can still find lower ones. A sputtered or ALD film isn't made so, and its structure may differ.", "known_errors": "An initial-state shift can have the wrong sign beside a defect: in our first 450 or so defects, r²SCAN's hole added 0.4 to 1.0 eV at a hydroxyl, and took 0.3 to 1.0 eV from a metal with trapped electrons, 0.2 ± 0.1 from a hydride's metal and 0.1 ± 0.2 from an O beside a vacancy. Beside a charged defect that was alone, with no free carriers, the shifts would be roughly 0.2 eV higher for each positive charge and lower for each negative one, which can be 100% of them, and that isn't added. The few drawn atoms leave the zero of the shifts with a hole unsure by about 0.04 eV, or 8% of a shift of 0.5 eV. In five defects' cells, a cutoff of 600 eV or four k-points moved r²SCAN's shifts by at most 0.01 eV, or 2% of their mean size. Between gases, such shifts were within about 5% of those of PySCF with all electrons, though each metal had only two or three gases. No larger cell was tried, and no second code has repeated a film.", "lab_check": "Against hydroxyls' measured O 1s shifts in eight crystalline hydroxides and oxyhydroxides, r²SCAN's were 14% (0.16 eV) off on average, mostly too small, which passes our bar of 25%. LAK's and HSE06's were 12% off. In amorphous InGaZnO₄, ZnGa₂O₄ and ZnAl₂O₄, seven separations of O 1s from a metal's line, less the same in that metal's own oxide, were 92% (0.23 eV) off in r²SCAN, which misses that bar, though the sources themselves scatter by 0.1 to 0.3 eV. The shifts of metal–metal bonds in GaSe and InSe had the right sign and were 33% too small, but are too few for a test. No shift at a vacancy or a hydride was checked.", "series": "XPS shifts: perfect cells of amorphous In–Ga oxide (In:Ga = 3:1)", "cell": {"name": "cell 7", "atoms": "In54 Ga18 O108", "side_Å": 13.26, "film's_density_g/cm³": 6.51}, "atoms": [{"line": "In 3d of atom 42", "neighbours": "O at 2.05, 2.08, 2.11, 2.12 and 2.24 Å; nearest metal Ga at 3.15 Å", "initial-state_shift_in_r²SCAN_eV": -0.2, "shift_with_the_hole_eV": {"r²SCAN": -0.18, "LAK": -0.19, "HSE06": -0.17}}, {"line": "In 3d of atom 43", "neighbours": "O at 2.09, 2.09, 2.16, 2.20, 2.33 and 2.43 Å; nearest metal Ga at 3.33 Å", "initial-state_shift_in_r²SCAN_eV": -0.08, "shift_with_the_hole_eV": {"r²SCAN": -0.11, "LAK": -0.1, "HSE06": -0.11}}, {"line": "Ga 2p of atom 62", "neighbours": "O at 1.86, 1.98, 1.98, 1.98 and 2.03 Å; nearest metal In at 2.83 Å", "initial-state_shift_in_r²SCAN_eV": 0.26, "shift_with_the_hole_eV": {"r²SCAN": 0.21, "LAK": 0.24, "HSE06": 0.23}}, {"line": "Ga 2p of atom 64", "neighbours": "O at 1.82, 1.82, 1.86 and 1.90 Å; nearest metal Ga at 3.17 Å", "initial-state_shift_in_r²SCAN_eV": -0.41, "shift_with_the_hole_eV": {"r²SCAN": -0.36, "LAK": -0.39, "HSE06": -0.38}}, {"line": "O 1s of atom 80", "neighbours_(and_how_many_O_each_metal_has)": "Ga at 1.97 Å (6 O), In at 2.10 Å (5 O), In at 2.19 Å (6 O), In at 2.29 Å (6 O)", "initial-state_shift_in_r²SCAN_eV": 0.22, "shift_with_the_hole_eV": {"r²SCAN": 0.21, "LAK": 0.21, "HSE06": 0.23}}, {"line": "O 1s of atom 88", "neighbours_(and_how_many_O_each_metal_has)": "Ga at 1.86 Å (4 O), In at 2.14 Å (6 O), In at 2.32 Å (6 O), In at 2.39 Å (6 O)", "initial-state_shift_in_r²SCAN_eV": -0.03, "shift_with_the_hole_eV": {"r²SCAN": -0.02, "LAK": -0.01, "HSE06": -0.03}}, {"line": "O 1s of atom 89", "neighbours_(and_how_many_O_each_metal_has)": "Ga at 1.82 Å (4 O), Ga at 1.84 Å (5 O), In at 2.14 Å (6 O)", "initial-state_shift_in_r²SCAN_eV": -0.26, "shift_with_the_hole_eV": {"r²SCAN": 0.02, "LAK": 0.0, "HSE06": 0.01}}, {"line": "O 1s of atom 92", "neighbours_(and_how_many_O_each_metal_has)": "Ga at 1.87 Å (4 O), In at 2.19 Å (6 O), In at 2.33 Å (6 O), In at 2.46 Å (7 O)", "initial-state_shift_in_r²SCAN_eV": 0.1, "shift_with_the_hole_eV": {"r²SCAN": 0.01, "LAK": 0.02, "HSE06": 0.0}}, {"line": "O 1s of atom 101", "neighbours_(and_how_many_O_each_metal_has)": "Ga at 1.93 Å (4 O), In at 2.14 Å (4 O), Ga at 2.22 Å (5 O), In at 2.24 Å (5 O)", "initial-state_shift_in_r²SCAN_eV": 0.54, "shift_with_the_hole_eV": {"r²SCAN": 0.5, "LAK": 0.51, "HSE06": 0.52}}, {"line": "O 1s of atom 138", "neighbours_(and_how_many_O_each_metal_has)": "Ga at 1.94 Å (5 O), In at 2.05 Å (6 O), In at 2.09 Å (6 O)", "initial-state_shift_in_r²SCAN_eV": -0.31, "shift_with_the_hole_eV": {"r²SCAN": -0.29, "LAK": -0.29, "HSE06": -0.31}}, {"line": "O 1s of atom 160", "neighbours_(and_how_many_O_each_metal_has)": "Ga at 1.98 Å (5 O), Ga at 2.03 Å (5 O), In at 2.22 Å (6 O), In at 2.24 Å (6 O)", "initial-state_shift_in_r²SCAN_eV": 0.25, "shift_with_the_hole_eV": {"r²SCAN": 0.17, "LAK": 0.17, "HSE06": 0.17}}, {"line": "O 1s of atom 164", "neighbours_(and_how_many_O_each_metal_has)": "In at 2.03 Å (6 O), In at 2.09 Å (5 O), In at 2.16 Å (6 O)", "initial-state_shift_in_r²SCAN_eV": 0.02, "shift_with_the_hole_eV": {"r²SCAN": -0.08, "LAK": -0.08, "HSE06": -0.07}}], "initial-state_shifts_of_all_its_atoms_in_r²SCAN_eV": {"In": {"atoms": 54, "standard_deviation": 0.24, "least": -0.58, "most": 0.4, "mean_by_neighbours,_where_three_or_more_have_them": {"the 3 with 4 O": 0.28, "the 16 with 5 O": 0.02, "the 32 with 6 O": -0.06, "the 3 with 7 O": 0.2}}, "Ga": {"atoms": 18, "standard_deviation": 0.25, "least": -0.41, "most": 0.46, "mean_by_neighbours,_where_three_or_more_have_them": {"the 10 with 4 O": -0.11, "the 6 with 5 O": 0.12}}, "O": {"atoms": 108, "standard_deviation": 0.3, "least": -0.9, "most": 0.94, "mean_by_neighbours,_where_three_or_more_have_them": {"the 20 with In2Ga": -0.11, "the 7 with In2Ga2": 0.46, "the 15 with In3": -0.35, "the 24 with In3Ga": 0.1, "the 30 with In4": 0.05, "the 11 with InGa2": 0.0}}}, "mean_binding_energy_of_O_1s_less_a_metal_line's,_less_the_same_in_its_crystalline_oxide_eV": {"In 3d, against In₂O₃": {"r²SCAN": -0.03, "LAK": 0.0, "HSE06": -0.05}, "Ga 2p, against β-Ga₂O₃": {"r²SCAN": -0.39, "LAK": -0.37, "HSE06": -0.38}}, "mean_seconds_for_one_hole_on_16_vCPUs,_with_the_last_two_starting_from_r²SCAN's_orbitals": {"the start in PBEsol": 264, "r²SCAN": 415, "LAK": 674, "HSE06": 2443}, "run_times": ["r²SCAN ground state, with core levels and field gradients, in VASP (180 atoms): 654 s on 16 vCPUs (Intel Xeon).", "single points with a core hole in r²SCAN, then LAK, then HSE06, in VASP, 12 runs (180 atoms): 2,832 to 4,940 s each on 16 vCPUs (AMD EPYC, Intel Xeon).", "LAK ground state, with core levels and field gradients, in VASP (180 atoms): 831 s on 16 vCPUs (Intel Xeon).", "HSE06 ground state, with core levels and field gradients, in VASP (180 atoms): 2,522 s on 16 vCPUs (Intel Xeon)."]}